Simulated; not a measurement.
{"material": "amorphous SiO₂ on GaN", "family": "amorphous insulators on GaN and silicon carbide", "design": {"channel": "GaN", "host": "Si", "guest": null, "share": 0.1, "nitrogen": 0}, "what": "one periodic stack of amorphous SiO₂ and GaN(0001), with two interfaces", "formula": "Ga120H18N120O89Si40", "method": "Quenched from the melt with the learned potential PET-MAD, and partly relaxed in r²SCAN with the channel's inner planes held. The barriers use this stack's line-up, HSE06 edges for the channel, and dielectric-dependent PBE0 edges for the vibrating glass. The channel is two mirrored halves, whose backs are capped with hydrogen and face each other across a gap.", "check_against_measurements": {"summary": "Barriers for holes were compared with 18 photoemission values from three groups, mostly of simple oxides on GaN. A change of insulator within one group's values was 0.63 eV off, against 1.03 eV for predicting no change, but among the metal oxides alone it was hardly better than predicting no change. Barriers for electrons failed the same check (1.6 eV off, no better than no change), and oxynitrides, the interface's own dipole and the other properties are unchecked.", "properties": {"barrier for holes": {"bar": "missed, with an error in a change of 0.63 eV, where 0.5 was allowed and predicting no change gives 1.03", "least_change_taken_as_resolved": "0.65 eV"}}, "failed": {"barrier for electrons": "an error in a change of 1.63 eV, against a bar of 0.50 and 1.60 for predicting no change"}}, "caveats": ["The hybrid's gaps of these glasses can miss those of real films by about 2 eV either way. Silica's is 9.9 eV against a measured 8.9 (Afanas'ev and Stesmans, 2000), and MgO's barriers on GaN are 2.3 eV for holes and 0.1 for electrons, against a measured 1.2 and 2.8 (Supardan and colleagues, 2019)."], "caution": "Some of these results are doubtful; see the notes after them.", "against_photoemission": "In this design's mean, the barrier for holes is 0.33 eV above the median of 2 series of measurements (whose values span 1.2 eV).", "quench_ps": 13.8, "barriers_ev": {"electrons": 3.776, "holes": 2.9}, "r2scan_gap_at_one_k_point_ev": 2.411, "largest_force_left_ev_angstrom": 0.127, "structure_from_learned_potential": {"lattice_angstrom": [[9.567, 5.524, 0.0], [-9.567, 5.524, 0.0], [0.0, 0.0, 47.626]], "sites_fractional": [["Ga", 0.9968, 0.486, 0.5927], ["Ga", 0.1604, 0.8173, 0.5878], ["Ga", 0.9994, 0.9956, 0.5851], ["Ga", 0.1672, 0.3319, 0.5864], ["Ga", 0.3468, 0.6554, 0.5868], ["Ga", 0.3353, 0.1596, 0.5933], ["Ga", 0.5025, 0.5061, 0.5876], ["Ga", 0.6669, 0.8304, 0.5885], ["Ga", 0.5018, 0.9948, 0.5904], ["Ga", 0.6807, 0.3524, 0.5944], ["Ga", 0.8418, 0.6619, 0.5884], ["Ga", 0.8351, 0.1619, 0.5883], ["N", 0.1723, 0.6517, 0.5775], ["N", 0.3308, 0.9916, 0.5776], ["N", 0.1726, 0.1645, 0.5767], ["N", 0.3335, 0.4887, 0.5716], ["N", 0.5019, 0.8315, 0.5746], ["N", 0.5028, 0.3324, 0.5795], ["N", 0.6766, 0.6671, 0.5757], ["N", 0.8318, 0.9988, 0.5735], ["N", 0.6675, 0.1717, 0.5792], ["N", 0.8426, 0.4994, 0.5754], ["N", 0.0016, 0.8295, 0.5735], ["N", 0.9976, 0.3265, 0.5749], ["Ga", 0.1668, 0.663, 0.5354], ["Ga", 0.333, 0.9991, 0.5357], ["Ga", 0.1689, 0.1671, 0.5349], ["Ga", 0.3333, 0.4989, 0.5325], ["Ga", 0.5005, 0.8337, 0.5343], ["Ga", 0.5005, 0.3326, 0.5363], ["Ga", 0.6686, 0.6674, 0.5346], ["Ga", 0.8325, 0.0002, 0.5336], ["Ga", 0.6669, 0.1682, 0.5362], ["Ga", 0.8344, 0.4993, 0.5349], ["Ga", 0.9997, 0.8322, 0.5334], ["Ga", 0.9993, 0.3331, 0.5345], ["N", 0.0, 0.5, 0.5212], ["N", 0.1667, 0.8333, 0.5212], ["N", 0.0, 0.0, 0.5212], ["N", 0.1667, 0.3333, 0.5212], ["N", 0.3333, 0.6667, 0.5212], ["N", 0.3333, 0.1667, 0.5212], ["N", 0.5, 0.5, 0.5212], ["N", 0.6667, 0.8333, 0.5212], ["N", 0.5, 0.0, 0.5212], ["N", 0.6667, 0.3333, 0.5212], ["N", 0.8333, 0.6667, 0.5212], ["N", 0.8333, 0.1667, 0.5212], ["Ga", 0.0, 0.5, 0.4801], ["Ga", 0.1667, 0.8333, 0.4801], ["Ga", 0.0, 0.0, 0.4801], ["Ga", 0.1667, 0.3333, 0.4801], ["Ga", 0.3333, 0.6667, 0.4801], ["Ga", 0.3333, 0.1667, 0.4801], ["Ga", 0.5, 0.5, 0.4801], ["Ga", 0.6667, 0.8333, 0.4801], ["Ga", 0.5, 0.0, 0.4801], ["Ga", 0.6667, 0.3333, 0.4801], ["Ga", 0.8333, 0.6667, 0.4801], ["Ga", 0.8333, 0.1667, 0.4801], ["N", 0.1667, 0.6667, 0.4666], ["N", 0.3333, 1.0, 0.4666], ["N", 0.1667, 0.1667, 0.4666], ["N", 0.3333, 0.5, 0.4666], ["N", 0.5, 0.8333, 0.4666], ["N", 0.5, 0.3333, 0.4666], ["N", 0.6667, 0.6667, 0.4666], ["N", 0.8333, 1.0, 0.4666], ["N", 0.6667, 0.1667, 0.4666], ["N", 0.8333, 0.5, 0.4666], ["N", 0.0, 0.8333, 0.4666], ["N", 1.0, 0.3333, 0.4666], ["Ga", 0.1667, 0.6667, 0.4255], ["Ga", 0.3333, 1.0, 0.4255], ["Ga", 0.1667, 0.1667, 0.4255], ["Ga", 0.3333, 0.5, 0.4255], ["Ga", 0.5, 0.8333, 0.4255], ["Ga", 0.5, 0.3333, 0.4255], ["Ga", 0.6667, 0.6667, 0.4255], ["Ga", 0.8333, 1.0, 0.4255], ["Ga", 0.6667, 0.1667, 0.4255], ["Ga", 0.8333, 0.5, 0.4255], ["Ga", 0.0, 0.8333, 0.4255], ["Ga", 1.0, 0.3333, 0.4255], ["N", 0.0, 0.5, 0.4121], ["N", 0.1667, 0.8333, 0.4121], ["N", 0.0, 0.0, 0.4121], ["N", 0.1667, 0.3333, 0.4121], ["N", 0.3333, 0.6667, 0.4121], ["N", 0.3333, 0.1667, 0.4121], ["N", 0.5, 0.5, 0.4121], ["N", 0.6667, 0.8333, 0.4121], ["N", 0.5, 0.0, 0.4121], ["N", 0.6667, 0.3333, 0.4121], ["N", 0.8333, 0.6667, 0.4121], ["N", 0.8333, 0.1667, 0.4121], ["Ga", 0.0, 0.5, 0.371], ["Ga", 0.1667, 0.8333, 0.371], ["Ga", 0.0, 0.0, 0.371], ["Ga", 0.1667, 0.3333, 0.371], ["Ga", 0.3333, 0.6667, 0.371], ["Ga", 0.3333, 0.1667, 0.371], ["Ga", 0.5, 0.5, 0.371], ["Ga", 0.6667, 0.8333, 0.371], ["Ga", 0.5, 0.0, 0.371], ["Ga", 0.6667, 0.3333, 0.371], ["Ga", 0.8333, 0.6667, 0.371], ["Ga", 0.8333, 0.1667, 0.371], ["N", 0.1667, 0.6667, 0.3576], ["N", 0.3333, 1.0, 0.3576], ["N", 0.1667, 0.1667, 0.3576], ["N", 0.3333, 0.5, 0.3576], ["N", 0.5, 0.8333, 0.3576], ["N", 0.5, 0.3333, 0.3576], ["N", 0.6667, 0.6667, 0.3576], ["N", 0.8333, 1.0, 0.3576], ["N", 0.6667, 0.1667, 0.3576], ["N", 0.8333, 0.5, 0.3576], ["N", 0.0, 0.8333, 0.3576], ["N", 1.0, 0.3333, 0.3576], ["H", 0.3333, 1.0, 0.3361], ["H", 0.1667, 0.1667, 0.3361], ["H", 0.3333, 0.5, 0.3361], ["H", 0.5, 0.8333, 0.3361], ["H", 0.6667, 0.6667, 0.3361], ["H", 0.6667, 0.1667, 0.3361], ["H", 0.8333, 0.5, 0.3361], ["H", 0.0, 0.8333, 0.3361], ["H", 1.0, 0.3333, 0.3361], ["Ga", 0.995, 0.5048, 0.9979], ["Ga", 0.1579, 0.847, 0.0005], ["Ga", 0.0036, 0.0052, 0.9973], ["Ga", 0.1658, 0.3436, 0.9979], ["Ga", 0.3397, 0.671, 0.9971], ["Ga", 0.3348, 0.1725, 0.0056], ["Ga", 0.504, 0.5068, 0.0012], ["Ga", 0.6722, 0.8368, 0.0028], ["Ga", 0.505, 0.0039, 0.9994], ["Ga", 0.6659, 0.3338, 0.0014], ["Ga", 0.8296, 0.6674, 0.0044], ["Ga", 0.8434, 0.1667, 0.997], ["N", 0.1703, 0.6771, 0.0094], ["N", 0.334, 0.0036, 0.0128], ["N", 0.1674, 0.1758, 0.0118], ["N", 0.3338, 0.5052, 0.0129], ["N", 0.4993, 0.8352, 0.0128], ["N", 0.4995, 0.3382, 0.0148], ["N", 0.6649, 0.6689, 0.0162], ["N", 0.8398, 0.0034, 0.0143], ["N", 0.6738, 0.167, 0.0133], ["N", 0.8304, 0.4985, 0.0149], ["N", 0.9957, 0.8373, 0.0161], ["N", 0.9994, 0.3403, 0.0121], ["Ga", 0.1673, 0.6675, 0.053], ["Ga", 0.3339, 0.9993, 0.0549], ["Ga", 0.1645, 0.1677, 0.0542], ["Ga", 0.3331, 0.5006, 0.0539], ["Ga", 0.4993, 0.8329, 0.0541], ["Ga", 0.5014, 0.3353, 0.0556], ["Ga", 0.6664, 0.667, 0.0559], ["Ga", 0.8349, 0.0011, 0.0545], ["Ga", 0.6689, 0.1665, 0.0539], ["Ga", 0.8335, 0.4992, 0.0551], ["Ga", 0.9997, 0.8344, 0.0557], ["Ga", 0.9988, 0.3337, 0.0534], ["N", 0.0, 0.5, 0.068], ["N", 0.1667, 0.8333, 0.068], ["N", 0.0, 0.0, 0.068], ["N", 0.1667, 0.3333, 0.068], ["N", 0.3333, 0.6667, 0.068], ["N", 0.3333, 0.1667, 0.068], ["N", 0.5, 0.5, 0.068], ["N", 0.6667, 0.8333, 0.068], ["N", 0.5, 0.0, 0.068], ["N", 0.6667, 0.3333, 0.068], ["N", 0.8333, 0.6667, 0.068], ["N", 0.8333, 0.1667, 0.068], ["Ga", 0.0, 0.5, 0.1091], ["Ga", 0.1667, 0.8333, 0.1091], ["Ga", 0.0, 0.0, 0.1091], ["Ga", 0.1667, 0.3333, 0.1091], ["Ga", 0.3333, 0.6667, 0.1091], ["Ga", 0.3333, 0.1667, 0.1091], ["Ga", 0.5, 0.5, 0.1091], ["Ga", 0.6667, 0.8333, 0.1091], ["Ga", 0.5, 0.0, 0.1091], ["Ga", 0.6667, 0.3333, 0.1091], ["Ga", 0.8333, 0.6667, 0.1091], ["Ga", 0.8333, 0.1667, 0.1091], ["N", 0.1667, 0.6667, 0.1225], ["N", 0.3333, 1.0, 0.1225], ["N", 0.1667, 0.1667, 0.1225], ["N", 0.3333, 0.5, 0.1225], ["N", 0.5, 0.8333, 0.1225], ["N", 0.5, 0.3333, 0.1225], ["N", 0.6667, 0.6667, 0.1225], ["N", 0.8333, 1.0, 0.1225], ["N", 0.6667, 0.1667, 0.1225], ["N", 0.8333, 0.5, 0.1225], ["N", 0.0, 0.8333, 0.1225], ["N", 1.0, 0.3333, 0.1225], ["Ga", 0.1667, 0.6667, 0.1636], ["Ga", 0.3333, 1.0, 0.1636], ["Ga", 0.1667, 0.1667, 0.1636], ["Ga", 0.3333, 0.5, 0.1636], ["Ga", 0.5, 0.8333, 0.1636], ["Ga", 0.5, 0.3333, 0.1636], ["Ga", 0.6667, 0.6667, 0.1636], ["Ga", 0.8333, 1.0, 0.1636], ["Ga", 0.6667, 0.1667, 0.1636], ["Ga", 0.8333, 0.5, 0.1636], ["Ga", 0.0, 0.8333, 0.1636], ["Ga", 1.0, 0.3333, 0.1636], ["N", 0.0, 0.5, 0.177], ["N", 0.1667, 0.8333, 0.177], ["N", 0.0, 0.0, 0.177], ["N", 0.1667, 0.3333, 0.177], ["N", 0.3333, 0.6667, 0.177], ["N", 0.3333, 0.1667, 0.177], ["N", 0.5, 0.5, 0.177], ["N", 0.6667, 0.8333, 0.177], ["N", 0.5, 0.0, 0.177], ["N", 0.6667, 0.3333, 0.177], ["N", 0.8333, 0.6667, 0.177], ["N", 0.8333, 0.1667, 0.177], ["Ga", 0.0, 0.5, 0.2181], ["Ga", 0.1667, 0.8333, 0.2181], ["Ga", 0.0, 0.0, 0.2181], ["Ga", 0.1667, 0.3333, 0.2181], ["Ga", 0.3333, 0.6667, 0.2181], ["Ga", 0.3333, 0.1667, 0.2181], ["Ga", 0.5, 0.5, 0.2181], ["Ga", 0.6667, 0.8333, 0.2181], ["Ga", 0.5, 0.0, 0.2181], ["Ga", 0.6667, 0.3333, 0.2181], ["Ga", 0.8333, 0.6667, 0.2181], ["Ga", 0.8333, 0.1667, 0.2181], ["N", 0.1667, 0.6667, 0.2316], ["N", 0.3333, 1.0, 0.2316], ["N", 0.1667, 0.1667, 0.2316], ["N", 0.3333, 0.5, 0.2316], ["N", 0.5, 0.8333, 0.2316], ["N", 0.5, 0.3333, 0.2316], ["N", 0.6667, 0.6667, 0.2316], ["N", 0.8333, 1.0, 0.2316], ["N", 0.6667, 0.1667, 0.2316], ["N", 0.8333, 0.5, 0.2316], ["N", 0.0, 0.8333, 0.2316], ["N", 1.0, 0.3333, 0.2316], ["H", 0.3333, 1.0, 0.253], ["H", 0.1667, 0.1667, 0.253], ["H", 0.3333, 0.5, 0.253], ["H", 0.5, 0.8333, 0.253], ["H", 0.6667, 0.6667, 0.253], ["H", 0.6667, 0.1667, 0.253], ["H", 0.8333, 0.5, 0.253], ["H", 0.0, 0.8333, 0.253], ["H", 1.0, 0.3333, 0.253], ["O", 0.6043, 0.8007, 0.758], ["Si", 0.2221, 0.5544, 0.7329], ["Si", 0.7313, 0.5653, 0.6558], ["O", 0.8832, 0.3793, 0.625], ["Si", 0.3212, 0.7507, 0.6788], ["Si", 0.875, 0.1538, 0.9369], ["O", 0.7882, 0.945, 0.7189], ["O", 0.7558, 0.7062, 0.7073], ["O", 0.1222, 0.5291, 0.8087], ["Si", 0.0572, 0.9115, 0.9369], ["Si", 0.2692, 0.1422, 0.7752], ["O", 0.1975, 0.7987, 0.8001], ["O", 0.0516, 0.7622, 0.9333], ["O", 0.857, 0.1337, 0.6309], ["O", 0.5956, 0.125, 0.8646], ["O", 0.8788, 0.6511, 0.8728], ["O", 0.8384, 0.3134, 0.7783], ["O", 0.1565, 0.1879, 0.6489], ["O", 0.6833, 0.8438, 0.9654], ["Si", 0.2215, 0.0378, 0.8843], ["Si", 0.6161, 0.1764, 0.9489], ["O", 0.0862, 0.649, 0.8504], ["Si", 0.3513, 0.9263, 0.7936], ["Si", 0.1336, 0.0882, 0.7136], ["O", 0.6087, 0.2996, 0.9651], ["O", 0.714, 0.835, 0.8067], ["O", 0.1767, 0.4069, 0.6766], ["O", 0.4424, 0.9675, 0.8221], ["O", 0.3875, 0.1463, 0.8837], ["O", 0.1595, 0.0918, 0.8594], ["Si", 0.8198, 0.5826, 0.7684], ["O", 0.0738, 0.423, 0.7224], ["O", 0.7883, 0.7111, 0.7698], ["O", 0.7183, 0.4611, 0.7902], ["Si", 0.0335, 0.7555, 0.859], ["O", 0.6356, 0.0547, 0.7726], ["Si", 0.8535, 0.8693, 0.7008], ["O", 0.3705, 0.6506, 0.9559], ["O", 0.7665, 0.0083, 0.9214], ["O", 0.9432, 0.1287, 0.9656], ["Si", 0.8417, 0.9704, 0.6384], ["O", 0.0602, 0.1838, 0.7082], ["O", 0.1876, 0.1023, 0.7455], ["O", 0.9424, 0.0385, 0.8297], ["Si", 0.6581, 0.7283, 0.7803], ["O", 0.6225, 0.7223, 0.9199], ["O", 0.1672, 0.09, 0.8026], ["Si", 0.0753, 0.0168, 0.8308], ["O", 0.1613, 0.872, 0.8781], ["O", 0.6756, 0.0146, 0.6774], ["O", 0.1814, 0.6207, 0.7582], ["O", 0.5426, 0.48, 0.7318], ["O", 0.6594, 0.1921, 0.6513], ["O", 0.8991, 0.6717, 0.6618], ["O", 0.5334, 0.5322, 0.9638], ["Si", 0.0464, 0.3157, 0.6971], ["Si", 0.7067, 0.0252, 0.7108], ["O", 0.6416, 0.6476, 0.6558], ["Si", 0.7661, 0.357, 0.8036], ["O", 0.7993, 0.1697, 0.7299], ["O", 0.1491, 0.5208, 0.9142], ["O", 0.3709, 0.498, 0.9203], ["Si", 0.2262, 0.0897, 0.6562], ["Si", 0.4376, 0.4628, 0.7579], ["O", 0.047, 0.714, 0.6183], ["O", 0.074, 0.4093, 0.8619], ["O", 0.1647, 0.0348, 0.916], ["Si", 0.062, 0.7542, 0.6515], ["O", 0.7188, 0.0555, 0.8276], ["O", 0.3991, 0.8465, 0.7716], ["O", 0.2558, 0.1233, 0.6902], ["Si", 0.039, 0.4953, 0.8384], ["O", 0.5081, 0.0238, 0.9615], ["Si", 0.8108, 0.0042, 0.8106], ["O", 0.4118, 0.9228, 0.6769], ["Si", 0.2243, 0.3561, 0.6493], ["Si", 0.499, 0.6103, 0.9401], ["O", 0.6239, 0.2271, 0.8146], ["Si", 0.555, 0.2133, 0.8857], ["Si", 0.595, 0.0902, 0.8321], ["O", 0.1314, 0.9205, 0.6556], ["O", 0.165, 0.3909, 0.961], ["Si", 0.7474, 0.8641, 0.9347], ["O", 0.1111, 0.964, 0.9695], ["O", 0.0125, 0.925, 0.7106], ["O", 0.9717, 0.5263, 0.9607], ["O", 0.3563, 0.0602, 0.7785], ["O", 0.9089, 0.2793, 0.6779], ["O", 0.3451, 0.1368, 0.632], ["O", 0.6904, 0.8697, 0.6259], ["Si", 0.6897, 0.5421, 0.7147], ["O", 0.5948, 0.1835, 0.9161], ["O", 0.1662, 0.7056, 0.6659], ["Si", 0.9141, 0.62, 0.9462], ["O", 0.5506, 0.9466, 0.724], ["O", 0.8603, 0.9298, 0.6697], ["O", 0.8964, 0.4299, 0.8909], ["O", 0.7953, 0.5409, 0.9225], ["O", 0.5238, 0.5723, 0.7833], ["O", 0.369, 0.3108, 0.773], ["Si", 0.4848, 0.6114, 0.6478], ["Si", 0.8298, 0.254, 0.6478], ["O", 0.9632, 0.9635, 0.6218], ["O", 0.172, 0.4009, 0.6218], ["O", 0.9727, 0.2573, 0.912], ["O", 0.7965, 0.5275, 0.7361], ["O", 0.9025, 0.886, 0.931], ["O", 0.6776, 0.4676, 0.6843], ["O", 0.4144, 0.6935, 0.6624], ["O", 0.7804, 0.2098, 0.9538], ["O", 0.394, 0.4411, 0.6519], ["O", 0.8422, 0.6779, 0.9673], ["Si", 0.7969, 0.1651, 0.7644], ["O", 0.2963, 0.6783, 0.7096], ["Si", 0.0243, 0.4023, 0.8948], ["Si", 0.1214, 0.6426, 0.7867], ["Si", 0.5449, 0.9065, 0.7565], ["O", 0.7086, 0.4997, 0.6239], ["O", 0.6461, 0.3826, 0.8796], ["O", 0.9709, 0.6233, 0.7796], ["Si", 0.2459, 0.5046, 0.9375], ["Si", 0.8012, 0.503, 0.8903], ["O", 0.8743, 0.0921, 0.7809], ["Si", 0.553, 0.0196, 0.6577], ["O", 0.3222, 0.4952, 0.744], ["O", 0.4975, 0.9552, 0.6274], ["O", 0.8741, 0.4163, 0.8298], ["O", 0.0177, 0.8487, 0.8341], ["O", 0.4705, 0.6262, 0.6139]]}, "structure_after_r2scan": {"lattice_angstrom": [[9.567, 5.524, 0.0], [-9.567, 5.524, 0.0], [0.0, 0.0, 47.626]], "sites_fractional": [["Ga", 0.9943, 0.4868, 0.5922], ["Ga", 0.156, 0.8158, 0.5884], ["Ga", 0.9966, 0.9932, 0.5857], ["Ga", 0.1651, 0.3316, 0.5864], ["Ga", 0.3437, 0.655, 0.5868], ["Ga", 0.3335, 0.1598, 0.5937], ["Ga", 0.5005, 0.5075, 0.5875], ["Ga", 0.6645, 0.8307, 0.5881], ["Ga", 0.4971, 0.9919, 0.5901], ["Ga", 0.6794, 0.3442, 0.5915], ["Ga", 0.8321, 0.6565, 0.5908], ["Ga", 0.8339, 0.1615, 0.5882], ["N", 0.1699, 0.652, 0.5773], ["N", 0.3274, 0.9913, 0.5778], ["N", 0.1703, 0.1634, 0.577], ["N", 0.3317, 0.4884, 0.5716], ["N", 0.4992, 0.8306, 0.5743], ["N", 0.5024, 0.3327, 0.5798], ["N", 0.6725, 0.667, 0.5754], ["N", 0.8311, 0.9989, 0.5735], ["N", 0.665, 0.1668, 0.5783], ["N", 0.84, 0.4993, 0.575], ["N", 0.9955, 0.825, 0.5744], ["N", 0.9957, 0.3265, 0.5748], ["Ga", 0.1666, 0.6634, 0.5354], ["Ga", 0.3323, 0.9989, 0.5358], ["Ga", 0.1683, 0.1668, 0.5352], ["Ga", 0.3332, 0.499, 0.5325], ["Ga", 0.5003, 0.8335, 0.5341], ["Ga", 0.5, 0.3328, 0.5361], ["Ga", 0.6686, 0.6675, 0.5346], ["Ga", 0.8327, 0.0002, 0.5337], ["Ga", 0.6665, 0.1671, 0.5357], ["Ga", 0.8347, 0.5005, 0.5347], ["Ga", 0.9985, 0.8312, 0.5342], ["Ga", 0.9991, 0.3331, 0.5344], ["N", 0.0, 0.5, 0.5212], ["N", 0.1667, 0.8333, 0.5212], ["N", 0.0, 0.0, 0.5212], ["N", 0.1667, 0.3333, 0.5212], ["N", 0.3333, 0.6667, 0.5212], ["N", 0.3333, 0.1667, 0.5212], ["N", 0.5, 0.5, 0.5212], ["N", 0.6667, 0.8333, 0.5212], ["N", 0.5, 0.0, 0.5212], ["N", 0.6667, 0.3333, 0.5212], ["N", 0.8333, 0.6667, 0.5212], ["N", 0.8333, 0.1667, 0.5212], ["Ga", 0.0, 0.5, 0.4801], ["Ga", 0.1667, 0.8333, 0.4801], ["Ga", 0.0, 0.0, 0.4801], ["Ga", 0.1667, 0.3333, 0.4801], ["Ga", 0.3333, 0.6667, 0.4801], ["Ga", 0.3333, 0.1667, 0.4801], ["Ga", 0.5, 0.5, 0.4801], ["Ga", 0.6667, 0.8333, 0.4801], ["Ga", 0.5, 0.0, 0.4801], ["Ga", 0.6667, 0.3333, 0.4801], ["Ga", 0.8333, 0.6667, 0.4801], ["Ga", 0.8333, 0.1667, 0.4801], ["N", 0.1667, 0.6667, 0.4666], ["N", 0.3333, 1.0, 0.4666], ["N", 0.1667, 0.1667, 0.4666], ["N", 0.3333, 0.5, 0.4666], ["N", 0.5, 0.8333, 0.4666], ["N", 0.5, 0.3333, 0.4666], ["N", 0.6667, 0.6667, 0.4666], ["N", 0.8333, 1.0, 0.4666], ["N", 0.6667, 0.1667, 0.4666], ["N", 0.8333, 0.5, 0.4666], ["N", 0.0, 0.8333, 0.4666], ["N", 1.0, 0.3333, 0.4666], ["Ga", 0.1667, 0.6667, 0.4255], ["Ga", 0.3333, 1.0, 0.4255], ["Ga", 0.1667, 0.1667, 0.4255], ["Ga", 0.3333, 0.5, 0.4255], ["Ga", 0.5, 0.8333, 0.4255], ["Ga", 0.5, 0.3333, 0.4255], ["Ga", 0.6667, 0.6667, 0.4255], ["Ga", 0.8333, 1.0, 0.4255], ["Ga", 0.6667, 0.1667, 0.4255], ["Ga", 0.8333, 0.5, 0.4255], ["Ga", 0.0, 0.8333, 0.4255], ["Ga", 1.0, 0.3333, 0.4255], ["N", 0.0, 0.5, 0.4121], ["N", 0.1667, 0.8333, 0.4121], ["N", 0.0, 0.0, 0.4121], ["N", 0.1667, 0.3333, 0.4121], ["N", 0.3333, 0.6667, 0.4121], ["N", 0.3333, 0.1667, 0.4121], ["N", 0.5, 0.5, 0.4121], ["N", 0.6667, 0.8333, 0.4121], ["N", 0.5, 0.0, 0.4121], ["N", 0.6667, 0.3333, 0.4121], ["N", 0.8333, 0.6667, 0.4121], ["N", 0.8333, 0.1667, 0.4121], ["Ga", 0.0, 0.5, 0.371], ["Ga", 0.1667, 0.8333, 0.371], ["Ga", 0.0, 0.0, 0.371], ["Ga", 0.1667, 0.3333, 0.371], ["Ga", 0.3333, 0.6667, 0.371], ["Ga", 0.3333, 0.1667, 0.371], ["Ga", 0.5, 0.5, 0.371], ["Ga", 0.6667, 0.8333, 0.371], ["Ga", 0.5, 0.0, 0.371], ["Ga", 0.6667, 0.3333, 0.371], ["Ga", 0.8333, 0.6667, 0.371], ["Ga", 0.8333, 0.1667, 0.371], ["N", 0.1667, 0.6667, 0.3576], ["N", 0.3333, 1.0, 0.3576], ["N", 0.1667, 0.1667, 0.3576], ["N", 0.3333, 0.5, 0.3576], ["N", 0.5, 0.8333, 0.3576], ["N", 0.5, 0.3333, 0.3576], ["N", 0.6667, 0.6667, 0.3576], ["N", 0.8333, 1.0, 0.3576], ["N", 0.6667, 0.1667, 0.3576], ["N", 0.8333, 0.5, 0.3576], ["N", 0.0, 0.8333, 0.3576], ["N", 1.0, 0.3333, 0.3576], ["H", 0.3333, 1.0, 0.3361], ["H", 0.1667, 0.1667, 0.3361], ["H", 0.3333, 0.5, 0.3361], ["H", 0.5, 0.8333, 0.3361], ["H", 0.6667, 0.6667, 0.3361], ["H", 0.6667, 0.1667, 0.3361], ["H", 0.8333, 0.5, 0.3361], ["H", 0.0, 0.8333, 0.3361], ["H", 1.0, 0.3333, 0.3361], ["Ga", 0.9919, 0.5043, 0.9976], ["Ga", 0.1561, 0.846, 0.0006], ["Ga", 0.0013, 0.0048, 0.9973], ["Ga", 0.1629, 0.3439, 0.9979], ["Ga", 0.3363, 0.6702, 0.9974], ["Ga", 0.3336, 0.1734, 0.0049], ["Ga", 0.5022, 0.5072, 0.0009], ["Ga", 0.6698, 0.8368, 0.0027], ["Ga", 0.5023, 0.0035, 0.9993], ["Ga", 0.6634, 0.3335, 0.0012], ["Ga", 0.8282, 0.6679, 0.0046], ["Ga", 0.8409, 0.1666, 0.997], ["N", 0.1675, 0.676, 0.0095], ["N", 0.3318, 0.0039, 0.0127], ["N", 0.1657, 0.1761, 0.0116], ["N", 0.3316, 0.505, 0.0129], ["N", 0.4968, 0.8348, 0.0127], ["N", 0.4979, 0.339, 0.0148], ["N", 0.6629, 0.6692, 0.0161], ["N", 0.8379, 0.0033, 0.0142], ["N", 0.6715, 0.1669, 0.0131], ["N", 0.8284, 0.4983, 0.0148], ["N", 0.9951, 0.8379, 0.0162], ["N", 0.9965, 0.3399, 0.0122], ["Ga", 0.1668, 0.6674, 0.053], ["Ga", 0.3336, 0.9995, 0.0547], ["Ga", 0.1644, 0.1678, 0.0541], ["Ga", 0.3328, 0.5006, 0.0539], ["Ga", 0.4989, 0.8329, 0.054], ["Ga", 0.5011, 0.3354, 0.0555], ["Ga", 0.6661, 0.667, 0.0558], ["Ga", 0.8347, 0.0011, 0.0544], ["Ga", 0.6686, 0.1665, 0.0538], ["Ga", 0.8331, 0.4991, 0.055], ["Ga", 0.9994, 0.8344, 0.0557], ["Ga", 0.9983, 0.3337, 0.0534], ["N", 0.0, 0.5, 0.068], ["N", 0.1667, 0.8333, 0.068], ["N", 0.0, 0.0, 0.068], ["N", 0.1667, 0.3333, 0.068], ["N", 0.3333, 0.6667, 0.068], ["N", 0.3333, 0.1667, 0.068], ["N", 0.5, 0.5, 0.068], ["N", 0.6667, 0.8333, 0.068], ["N", 0.5, 0.0, 0.068], ["N", 0.6667, 0.3333, 0.068], ["N", 0.8333, 0.6667, 0.068], ["N", 0.8333, 0.1667, 0.068], ["Ga", 0.0, 0.5, 0.1091], ["Ga", 0.1667, 0.8333, 0.1091], ["Ga", 0.0, 0.0, 0.1091], ["Ga", 0.1667, 0.3333, 0.1091], ["Ga", 0.3333, 0.6667, 0.1091], ["Ga", 0.3333, 0.1667, 0.1091], ["Ga", 0.5, 0.5, 0.1091], ["Ga", 0.6667, 0.8333, 0.1091], ["Ga", 0.5, 0.0, 0.1091], ["Ga", 0.6667, 0.3333, 0.1091], ["Ga", 0.8333, 0.6667, 0.1091], ["Ga", 0.8333, 0.1667, 0.1091], ["N", 0.1667, 0.6667, 0.1225], ["N", 0.3333, 1.0, 0.1225], ["N", 0.1667, 0.1667, 0.1225], ["N", 0.3333, 0.5, 0.1225], ["N", 0.5, 0.8333, 0.1225], ["N", 0.5, 0.3333, 0.1225], ["N", 0.6667, 0.6667, 0.1225], ["N", 0.8333, 1.0, 0.1225], ["N", 0.6667, 0.1667, 0.1225], ["N", 0.8333, 0.5, 0.1225], ["N", 0.0, 0.8333, 0.1225], ["N", 1.0, 0.3333, 0.1225], ["Ga", 0.1667, 0.6667, 0.1636], ["Ga", 0.3333, 1.0, 0.1636], ["Ga", 0.1667, 0.1667, 0.1636], ["Ga", 0.3333, 0.5, 0.1636], ["Ga", 0.5, 0.8333, 0.1636], ["Ga", 0.5, 0.3333, 0.1636], ["Ga", 0.6667, 0.6667, 0.1636], ["Ga", 0.8333, 1.0, 0.1636], ["Ga", 0.6667, 0.1667, 0.1636], ["Ga", 0.8333, 0.5, 0.1636], ["Ga", 0.0, 0.8333, 0.1636], ["Ga", 1.0, 0.3333, 0.1636], ["N", 0.0, 0.5, 0.177], ["N", 0.1667, 0.8333, 0.177], ["N", 0.0, 0.0, 0.177], ["N", 0.1667, 0.3333, 0.177], ["N", 0.3333, 0.6667, 0.177], ["N", 0.3333, 0.1667, 0.177], ["N", 0.5, 0.5, 0.177], ["N", 0.6667, 0.8333, 0.177], ["N", 0.5, 0.0, 0.177], ["N", 0.6667, 0.3333, 0.177], ["N", 0.8333, 0.6667, 0.177], ["N", 0.8333, 0.1667, 0.177], ["Ga", 0.0, 0.5, 0.2181], ["Ga", 0.1667, 0.8333, 0.2181], ["Ga", 0.0, 0.0, 0.2181], ["Ga", 0.1667, 0.3333, 0.2181], ["Ga", 0.3333, 0.6667, 0.2181], ["Ga", 0.3333, 0.1667, 0.2181], ["Ga", 0.5, 0.5, 0.2181], ["Ga", 0.6667, 0.8333, 0.2181], ["Ga", 0.5, 0.0, 0.2181], ["Ga", 0.6667, 0.3333, 0.2181], ["Ga", 0.8333, 0.6667, 0.2181], ["Ga", 0.8333, 0.1667, 0.2181], ["N", 0.1667, 0.6667, 0.2316], ["N", 0.3333, 1.0, 0.2316], ["N", 0.1667, 0.1667, 0.2316], ["N", 0.3333, 0.5, 0.2316], ["N", 0.5, 0.8333, 0.2316], ["N", 0.5, 0.3333, 0.2316], ["N", 0.6667, 0.6667, 0.2316], ["N", 0.8333, 1.0, 0.2316], ["N", 0.6667, 0.1667, 0.2316], ["N", 0.8333, 0.5, 0.2316], ["N", 0.0, 0.8333, 0.2316], ["N", 1.0, 0.3333, 0.2316], ["H", 0.3333, 1.0, 0.253], ["H", 0.1667, 0.1667, 0.253], ["H", 0.3333, 0.5, 0.253], ["H", 0.5, 0.8333, 0.253], ["H", 0.6667, 0.6667, 0.253], ["H", 0.6667, 0.1667, 0.253], ["H", 0.8333, 0.5, 0.253], ["H", 0.0, 0.8333, 0.253], ["H", 1.0, 0.3333, 0.253], ["O", 0.5842, 0.8008, 0.757], ["Si", 0.2122, 0.5578, 0.7328], ["Si", 0.7342, 0.5839, 0.6561], ["O", 0.8713, 0.3758, 0.6235], ["Si", 0.3169, 0.7554, 0.6797], ["Si", 0.8662, 0.1524, 0.9366], ["O", 0.7792, 0.9512, 0.7193], ["O", 0.7416, 0.7101, 0.7078], ["O", 0.0988, 0.5252, 0.8082], ["Si", 0.0439, 0.9096, 0.9364], ["Si", 0.2514, 0.1446, 0.7754], ["O", 0.1855, 0.7966, 0.8006], ["O", 0.0419, 0.7621, 0.9324], ["O", 0.8522, 0.1349, 0.6309], ["O", 0.5778, 0.1266, 0.8641], ["O", 0.8651, 0.6505, 0.8729], ["O", 0.8218, 0.3161, 0.7786], ["O", 0.1534, 0.1918, 0.6488], ["O", 0.6758, 0.8445, 0.9654], ["Si", 0.2075, 0.0395, 0.8842], ["Si", 0.6085, 0.1752, 0.9486], ["O", 0.0718, 0.6493, 0.8505], ["Si", 0.3354, 0.9275, 0.7931], ["Si", 0.1225, 0.0916, 0.7135], ["O", 0.6013, 0.2978, 0.9652], ["O", 0.6966, 0.8392, 0.8055], ["O", 0.1697, 0.4109, 0.676], ["O", 0.4297, 0.9671, 0.8212], ["O", 0.3734, 0.1477, 0.8851], ["O", 0.1486, 0.094, 0.8587], ["Si", 0.8067, 0.5882, 0.768], ["O", 0.0644, 0.43, 0.7212], ["O", 0.7739, 0.716, 0.769], ["O", 0.7072, 0.4685, 0.7903], ["Si", 0.0193, 0.7564, 0.8589], ["O", 0.6226, 0.0561, 0.7724], ["Si", 0.8419, 0.8729, 0.7013], ["O", 0.3612, 0.6488, 0.9554], ["O", 0.7561, 0.0073, 0.9211], ["O", 0.9361, 0.1275, 0.9648], ["Si", 0.8356, 0.9719, 0.6384], ["O", 0.0507, 0.1885, 0.7076], ["O", 0.1723, 0.1048, 0.7455], ["O", 0.9227, 0.0344, 0.8308], ["Si", 0.6423, 0.732, 0.7793], ["O", 0.6067, 0.7219, 0.9198], ["O", 0.1455, 0.0923, 0.8022], ["Si", 0.0586, 0.0173, 0.8308], ["O", 0.1477, 0.8738, 0.8778], ["O", 0.6695, 0.0203, 0.6774], ["O", 0.1695, 0.6199, 0.7585], ["O", 0.5275, 0.4778, 0.7308], ["O", 0.6512, 0.1931, 0.6503], ["O", 0.9005, 0.6867, 0.6634], ["O", 0.5248, 0.5324, 0.9635], ["Si", 0.039, 0.3213, 0.6964], ["Si", 0.6987, 0.0323, 0.7109], ["O", 0.6365, 0.6571, 0.6564], ["Si", 0.7493, 0.3602, 0.8036], ["O", 0.7896, 0.1759, 0.7302], ["O", 0.1381, 0.5191, 0.9137], ["O", 0.3577, 0.4917, 0.9206], ["Si", 0.225, 0.0959, 0.6565], ["Si", 0.4244, 0.4629, 0.7572], ["O", 0.0513, 0.7155, 0.6197], ["O", 0.0565, 0.4081, 0.8614], ["O", 0.1475, 0.0356, 0.9155], ["Si", 0.0624, 0.7606, 0.6524], ["O", 0.705, 0.0606, 0.8275], ["O", 0.3814, 0.8551, 0.7691], ["O", 0.248, 0.1272, 0.6908], ["Si", 0.0203, 0.495, 0.8383], ["O", 0.5024, 0.0227, 0.9615], ["Si", 0.7954, 0.0069, 0.8107], ["O", 0.4055, 0.9271, 0.6766], ["Si", 0.2205, 0.3599, 0.6493], ["Si", 0.4856, 0.6075, 0.94], ["O", 0.6061, 0.2293, 0.8141], ["Si", 0.5412, 0.2142, 0.8861], ["Si", 0.5793, 0.0929, 0.8316], ["O", 0.1342, 0.9274, 0.6554], ["O", 0.1534, 0.3928, 0.9614], ["Si", 0.7349, 0.8621, 0.9343], ["O", 0.1007, 0.9625, 0.9687], ["O", 0.0017, 0.9283, 0.7103], ["O", 0.9648, 0.5274, 0.9605], ["O", 0.3371, 0.0623, 0.7796], ["O", 0.9011, 0.2842, 0.6772], ["O", 0.3451, 0.1443, 0.6325], ["O", 0.6856, 0.8722, 0.6253], ["Si", 0.6771, 0.5448, 0.7143], ["O", 0.5858, 0.1824, 0.9159], ["O", 0.1605, 0.7079, 0.6677], ["Si", 0.9067, 0.6208, 0.9461], ["O", 0.5416, 0.955, 0.7232], ["O", 0.849, 0.9318, 0.67], ["O", 0.883, 0.4295, 0.8917], ["O", 0.7845, 0.5427, 0.9229], ["O", 0.5109, 0.5744, 0.7822], ["O", 0.3541, 0.3125, 0.7729], ["Si", 0.479, 0.6162, 0.6481], ["Si", 0.8217, 0.2546, 0.6472], ["O", 0.9577, 0.9634, 0.6224], ["O", 0.1704, 0.4036, 0.6214], ["O", 0.9614, 0.2558, 0.9115], ["O", 0.782, 0.5293, 0.736], ["O", 0.8874, 0.8788, 0.9301], ["O", 0.6738, 0.4773, 0.6834], ["O", 0.4084, 0.6976, 0.6629], ["O", 0.7724, 0.2087, 0.9535], ["O", 0.3898, 0.4459, 0.6526], ["O", 0.8381, 0.6798, 0.9676], ["Si", 0.7838, 0.1687, 0.7647], ["O", 0.2938, 0.686, 0.7107], ["Si", 0.0109, 0.4011, 0.8946], ["Si", 0.1056, 0.6426, 0.7864], ["Si", 0.5297, 0.9107, 0.7556], ["O", 0.7255, 0.5323, 0.6233], ["O", 0.6323, 0.3836, 0.8802], ["O", 0.96, 0.6323, 0.7782], ["Si", 0.2339, 0.5024, 0.9372], ["Si", 0.7883, 0.5033, 0.8906], ["O", 0.8622, 0.0978, 0.7815], ["Si", 0.5466, 0.0217, 0.6573], ["O", 0.3083, 0.4936, 0.7433], ["O", 0.4908, 0.9548, 0.6271], ["O", 0.8543, 0.4182, 0.8304], ["O", 0.0039, 0.8495, 0.8339], ["O", 0.4644, 0.6272, 0.6142]]}, "definitions": "The barrier for holes is the channel's valence edge less the insulator's, and that for electrons is the insulator's conduction edge less the channel's. By our own rule, the glass's valence edge passes over one filled level for every 20 anions, which in oxides usually puts it 0.2 to 0.7 eV under the highest, and with nitrogen can put it further. Its conduction edge passes over up to as many empty levels that are spread over fewer than ten atoms.", "notes_on_the_results": {"known_limit": "Against 12 measured cases on GaN and SiC, ten of this method's conduction edges were within about 0.8 eV, as often high as low. MgO's was about 3 eV too low, and that of an oxide of Al and Ti 1.5 eV too high. So a change in the barrier for electrons between insulators was no better than predicting none. "}, "run_times": ["r²SCAN and HSE06 on the channel's crystal (4 atoms): 11 s on 16 vCPUs (Intel Xeon).", "melt, quench and vibrations of the glass with PET-MAD, 6 runs (117 atoms): 2,438 to 2,602 s each on 4 vCPUs (AMD EPYC).", "r²SCAN relaxation of the glass in the DFT code, 6 runs (117 atoms): 114 to 294 s each on 16 vCPUs (AMD EPYC, Intel Xeon).", "levels of the glass in the DFT code, once with HSE06 and twice with dielectric-dependent PBE0, 6 runs (117 atoms): 205 to 374 s each on 16 vCPUs (AMD EPYC, Intel Xeon).", "melt and quench of the insulator on the channel with PET-MAD, 10 runs (297 atoms): 925 to 2,233 s each on 16 vCPUs (AMD EPYC, Intel Xeon).", "r²SCAN relaxation of the stack in the DFT code, 10 runs (387 atoms): 253 to 471 s each on 16 vCPUs (AMD EPYC)."]}